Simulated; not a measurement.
{"formula": "Sr5AgZn2", "space_group": "I4/mcm", "property": "Bader charges", "method": {"name": "r²SCAN, with Bader's analysis of the density", "program": "our DFT code", "known_error": "In our tests on over 100 crystals, our DFT code's and VASP's mean charges of an element differed by 0.01 e in the median, and by about 0.3 e at most, in perchlorates, where our DFT code's match a calculation with all the electrons."}, "notes": ["A Bader charge is not an oxidation state: in a salt it's usually smaller, and in an alloy it also counts how the atoms share the space.", "Our own script averages the atoms' charges, and gives any maximum of the density on a bond between two like atoms of a non-metal or metalloid to those atoms.", "Electrons between the atoms, as in an electride, count as an atom's unless the density has a maximum there."], "caution": "The crystal's structure or ground state is in some doubt; see the notes after the results.", "values": {"mean_charges_e": {"Sr": 1.12, "Ag": -2.26, "Zn": -1.6}, "mean_basin_volumes_Å3": {"Sr": 27.1, "Ag": 60.9, "Zn": 43.6}, "electrons_outside_the_atoms_per_formula_unit": 0.15}, "structure": {"cell": {"a": 8.222, "c": 16.986}, "sites": [["Sr", "4c", 0, 0, 0], ["Sr", "16l", 0.1737, 0.6737, 0.1464], ["Ag", "4a", 0, 0, 0.25], ["Zn", "8h", 0.3912, 0.8912, 0]], "relaxed_in": "r²SCAN", "starting_structure": "a calculated one from the Alexandria database"}, "ground_state": {"method": "r²SCAN", "program": "our DFT code", "energy_above_hull_meV_per_atom": 16, "magnetic_order": "ferromagnetic", "kind_of_order_is_decided_in_this_method": false}, "notes_on_the_results": {"notes": ["The density has maxima away from the nuclei, whose 0.15 electrons per formula unit belong to no atom.", "The remaining notes are on the crystal's structure and ground state.", "The magnetic order is undecided, since the lowest states are too close to rank with confidence. DFT often gives a metal weak moments that the real one lacks, so this one's may not be real."]}, "run_times": {"this_property": ["Our DFT code, r²SCAN single point with Bader charges (16 atoms, 147 k-points, spin-polarised): 47 s on 16 vCPUs (AMD EPYC)."]}}